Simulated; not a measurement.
{"formula": "GaF3", "space_group": "R-3c", "property": "point defect", "of": {"defect": "Mg on Ga's site"}, "method": {"name": "HSE06 supercell at one k-point, with the atoms held where r²SCAN left them after a search in PBEsol, and corrected for its size", "program": "VASP 6.6.1, with our DFT code for the band gap and the permittivities, and pydefect 0.10.1 for the correction", "known_error": "Only two deep acceptors' levels were checked, which were 0.06 and 0.13 eV deeper than measured; it binds localised holes less deeply than our study in r²SCAN, by up to 2 eV in the widest gaps."}, "notes": ["Charges from +1 to −1 were calculated, in a supercell of 64 atoms whose images lie 9.9 Å apart. There, at one mean-value k-point, away from Γ, VASP relaxed eleven defect structures with PBEsol, and then, with r²SCAN, the best at each charge that the defect held. A relaxation stops, often at its first step in the second functional, once it is predicted to gain under 4 meV more in the first or 8 meV in the second, and that gain is counted. One that runs out of steps may have up to 50 meV left. The size correction (after Kumagai and Oba) uses a static permittivity of 5.8 to 6.6 by axis.", "Only the nearest neighbours are listed, so longer bonds may be left out.", "The remaining notes are on the crystal's structure and ground state.", "The gap of a halide in r²SCAN is typically 25 to 35% too narrow, by our tests."], "caution": "Some of these results are doubtful; see the notes after them.", "structure": {"cell": {"a": 4.936, "c": 13.1}, "sites": [["Ga", "6b", 0, 0, 0], ["F", "18e", 0.3805, 0, 0.25]], "relaxed_in": "r²SCAN", "starting_structure": "a measured one from the Crystallography Open Database"}, "values": {"host_band_gap_eV": 7.75, "stable_charges": [0, -1], "further_charges_may_be_stable": true, "transition_levels": [{"charges": "0/-1", "above_valence_band_eV": 1.31, "below_conduction_band_eV": 6.44}]}, "ground_state": {"method": "r²SCAN", "program": "our DFT code", "energy_above_hull_meV_per_atom": 0, "magnetic_order": "none"}, "notes_on_the_results": {"notes": ["VASP then ran HSE06 on two of the defect's structures and on the perfect cell, with the atoms held. Those are the states that were stable in r²SCAN or might become so, and the hybrid hasn't tested any other charge. The valence-band top is the perfect cell's highest level, moved by r²SCAN's step from its k-point to the true top, and the gap of 7.7 eV is HSE06's by our DFT code.", "As the Fermi level rises through the gap, the defect's charge goes from 0 to −1. (0/−1) lies 1.31 eV above the valence-band top and 6.44 eV below the conduction-band bottom. No positive state was found to be stable in the gap (but no starting structure put a second hole into the first one's distortion).", "Counting from the valence-band top, the study from r²SCAN's energies, in the same gap, has (0/−1) at 3.03 eV. That study's energy at a charge of 0 isn't plain r²SCAN's, whose self-interaction tends to spread a carrier. The trapped hole's energy is taken from its orbital, as calculated in the same structure without that carrier.", "At a charge of −1, it has 6 F at 1.95 Å, where Ga had 6 F at 1.89 Å. At a charge of 0, with one unpaired electron and 81% of the atoms' spin on one F, it has 6 F at 1.87 to 2.15 Å, where Ga had 6 F at 1.89 Å.", "With self-interaction taken out, the study in r²SCAN traps a hole 3.03 eV from the valence-band top, at a charge of 0. Methods can differ by half an eV or more on such a carrier, even on one structure.", "HSE06 often makes so wide a gap too narrow, by a few tenths of an eV or, in the widest, by over 2 eV, so levels may lie further from one edge or both than is given, and one just inside the true gap may be missed."]}, "run_times": {"this_property": ["Our DFT code, r²SCAN single point (8 atoms, 100 k-points): 3 s on 4 vCPUs (AMD EPYC 9R45).", "Our DFT code, HSE06 single point with band energies (8 atoms, 4×4×4 k-mesh, bands at 2 k-points): 14 s on 16 vCPUs (Intel Xeon).", "Our DFT code, r²SCAN single point with band energies (8 atoms, 6×6×6 k-mesh, bands at 4 k-points): 5 s on 4 vCPUs (Intel Xeon).", "Our DFT code, r²SCAN DFPT Γ-point phonons, permittivity and Born charges with their ground state (8 atoms, 100 k-points, further k-points of its own for the field's response): 25 s on 4 vCPUs (AMD EPYC).", "pydefect, finite-size charge corrections, 17 runs: 2 to 3 s each on 4 vCPUs, summing to 37 s.", "Its runs, timed or not, include those on the perfect crystal, and the semilocal search for the defect's structures."]}}